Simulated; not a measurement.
{"formula": "Mo2P3", "space_group": "P-6m2", "property": "relaxed structure and formation energy", "method": {"name": "r²SCAN", "program": "dft", "known_error": "On compounds other than oxides and halides in our tests, it missed measured formation enthalpies by 0.06 eV per atom and volumes by 1.6% on average. Its competing phases and elements may have used any of our builds. Put on one zero, their energies agreed within 0.13 meV per atom in nine of ten, but about one magnetic run in fifty ended in another state."}, "notes": ["A learned potential took the relaxation's first steps, and DFT finished it. No distortion of lower symmetry was looked for, except any that an order of spins or orbitals brings, so the crystal may be unstable against one.", "The hull is built from a list of measured and predicted phases of these elements, in the same method. Most of those were relaxed by a learned potential and then loosely by DFT, which in a few left the potential's cell as it was.", "In our tests the cohesive energies of 22 transition metals missed by 0.4 eV per atom on average, and a compound carries its elements' errors in proportion.", "The states at the Fermi level are averaged over about 0.1 eV.", "A label such as P1 counts that element's sites, in the structure's order.", "The formation energy is relative to bcc Mo and black P (measured enthalpies usually start from red P or else from white P, which lies higher)."], "caution": "Some of these results are doubtful; see the notes after them.", "structure": {"cell": {"a": 3.313, "c": 8.195}, "sites": [["Mo", "2g", 0, 0, 0.1901], ["P", "1c", "1/3", "2/3", 0], ["P", "2h", "1/3", "2/3", 0.3675]], "relaxed_in": "r²SCAN", "before_relaxation": {"source": "a calculated one from the Open Quantum Materials Database", "space_group": "P-6m2", "cell": {"a": 3.31, "c": 8.256}, "sites": [["Mo", "2g", 0, 0, 0.1899], ["P", "1c", "1/3", "2/3", 0], ["P", "2h", "1/3", "2/3", 0.368]]}}, "values": {"formation_energy_eV_per_atom": -0.609, "energy_above_hull_meV_per_atom": 10, "cohesive_energy_eV_per_atom": 4.89, "band_gap_eV": 0.0, "states_at_fermi_level_per_eV_per_atom": 0.18, "unenhanced_sommerfeld_coefficient_mJ_per_K2_per_mol_of_atoms": 0.43, "density_g_per_cm3": 6.07, "volume_Å3_per_atom": 15.58, "magnetic_order": "none", "dimensions_of_bonding": 3, "is_polar": false, "nearest_neighbours_Å": {"P–P": 2.17, "Mo–P": 2.4}, "neighbours": {"Mo": "6 P (3 at 2.40 and 3 at 2.47 Å) and 7 Mo (1 at 3.11 and 6 at 3.31 Å) [MoP₆ trigonal prism]", "P1": "6 Mo at 2.47 Å", "P2": "1 P at 2.17 Å and 3 Mo at 2.40 Å"}, "lowest_mixture_of_other_formulas": [{"formula": "MoP2", "space_group": "Cmc2_1", "share_of_atoms": 0.6, "formation_energy_eV_per_atom": -0.559, "structure_is_from": "the Materials Project"}, {"formula": "MoP", "space_group": "P-6m2", "share_of_atoms": 0.4, "formation_energy_eV_per_atom": -0.709, "structure_is_from": "the Materials Project"}], "energy_above_that_mixture_meV_per_atom": 10}, "notes_on_the_results": {"notes": ["Through its 6 P, Mo shares a face with 1 Mo, edges with 6 Mo, and corners with 6 Mo (Mo–P–Mo 134°).", "Learned potentials relaxed some other structures of this formula and put them higher, and DFT didn't calculate them, so one may still be lower. The nearest is in space group C2/m, and is estimated to lie about 55 meV per atom higher.", "The relaxed crystal is itself among the listed phases, one from OQMD.", "No lower state came from starting with parallel spins."]}, "run_times": {"relaxation_and_ground_state": ["The learned potential PET-MAD, first guess at the structure, which DFT may not use (5 atoms): 16 s on 4 vCPUs (AMD EPYC).", "r²SCAN single point, 5 runs (5 atoms): from 5 s (605 k-points, light settings) to 10 s (1,350 k-points) on 4 vCPUs (AMD EPYC), summing to 37 s.", "r²SCAN relaxation (5 atoms, 605 k-points, 6 steps): 11 s on 4 vCPUs (AMD EPYC).", "r²SCAN single point with band energies (5 atoms, 720 k-points, bands at 228 k-points): 13 s on 4 vCPUs (AMD EPYC).", "Together these used 5.1 vCPU-minutes."]}}